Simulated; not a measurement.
{"formula": "ScTi2NiIr2Al3", "space_group": "Amm2", "property": "relaxed structure and formation energy", "method": {"name": "r²SCAN", "program": "dft", "known_error": "On alloys and other crystals with few anions or none in our tests, it missed measured formation enthalpies by 0.05 eV per atom and volumes by 1.5% on average. Its competing phases and elements may have used any of our builds. Put on one zero, their energies agreed within 0.13 meV per atom in nine of ten, but about one magnetic run in fifty ended in another state."}, "notes": ["A learned potential took the relaxation's first steps, and DFT finished it. No distortion of lower symmetry was looked for, except any that an order of spins or orbitals brings, so the crystal may be unstable against one.", "The values with spin–orbit coupling rest on a further run, with no atom moved. All the others leave it out.", "The hull is built from a list of measured and predicted phases of these elements, in the same method. Most of those were relaxed by a learned potential and then loosely by DFT, which in a few left the potential's cell as it was.", "In our tests the cohesive energies of 22 transition metals missed by 0.4 eV per atom on average, and a compound carries its elements' errors in proportion.", "The states at the Fermi level are averaged over about 0.1 eV.", "A label such as Al1 counts that element's sites, in the structure's order.", "Our list of phases has no other structure of this formula, so none was compared."], "values": {"formation_energy_eV_per_atom": -0.848, "energy_above_hull_meV_per_atom": 61, "cohesive_energy_eV_per_atom": 5.63, "band_gap_eV": 0.0, "states_at_fermi_level_per_eV_per_atom": 0.6, "unenhanced_sommerfeld_coefficient_mJ_per_K2_per_mol_of_atoms": 1.42, "density_g_per_cm3": 8.05, "volume_Å3_per_atom": 15.23, "magnetic_order": "none", "formation_energy_with_spin_orbit_eV_per_atom": -0.847, "band_gap_with_spin_orbit_eV": 0.0, "states_at_fermi_level_with_spin_orbit_per_eV_per_atom": 0.57, "dimensions_of_bonding": 3, "is_polar": true, "nearest_neighbours_Å": {"Ni–Al": 2.39, "Ir–Al": 2.59, "Ti–Ir": 2.63, "Sc–Ir": 2.76}, "neighbours": {"Sc": "4 Ir at 2.76 Å, 1 Ni at 2.84 Å, 6 Al (2 at 2.90 and 4 at 2.96 Å) and 2 Sc at 3.08 Å", "Ti": "4 Ir (2 at 2.63 and 2 at 2.67 Å), 1 Ni at 2.82 Å, 6 Al (2 at 2.90 and 4 at 2.92 Å) and 2 Ti at 3.08 Å", "Ni": "6 Al (2 at 2.39 and 4 at 2.43 Å), 2 Ti at 2.82 Å and 1 Sc at 2.84 Å", "Ir": "3 Al (1 at 2.59, 1 at 2.74 and 1 at 2.75 Å), 4 Ti (2 at 2.63 and 2 at 2.67 Å), 2 Sc at 2.76 Å and 2 Ir at 3.08 Å", "Al1": "2 Ni at 2.39 Å (80° apart), 2 Ir at 2.75 Å, 2 Sc at 2.90 Å, 4 Ti at 2.92 Å and 2 Al at 3.08 Å", "Al2": "2 Ni at 2.43 Å, 2 Ir at 2.59 and 2.74 Å, 4 Ti (2 at 2.90 and 2 at 2.92 Å), 2 Sc at 2.96 Å and 2 Al at 3.08 Å"}, "shortest_distances_of_other_pairs_Å": {"Ni–Ni": 3.08, "Sc–Ti": 3.79}, "lowest_mixture_of_other_formulas": [{"formula": "Ti13Ir8Al9", "space_group": "R3m", "share_of_atoms": 0.397, "formation_energy_eV_per_atom": -0.921, "structure_is_by_analogy": true}, {"formula": "Sc6Ir5Al7", "space_group": "P6_3/mcm", "share_of_atoms": 0.333, "formation_energy_eV_per_atom": -1.045, "structure_is_from": "OQMD"}, {"formula": "Ni2TiAl", "space_group": "Fm-3m", "share_of_atoms": 0.153, "formation_energy_eV_per_atom": -0.636, "structure_is_from": "the Materials Project"}, {"formula": "NiAl", "space_group": "Pm-3m", "share_of_atoms": 0.069, "formation_energy_eV_per_atom": -0.676, "structure_is_from": "the Materials Project"}, {"formula": "Ir2TiAl", "space_group": "I4/mmm", "share_of_atoms": 0.048, "formation_energy_eV_per_atom": -1.078, "structure_is_from": "OQMD"}], "energy_above_that_mixture_meV_per_atom": 61}, "structure": {"cell": {"a": 3.075, "b": 12.488, "c": 7.137}, "sites": [["Sc", "2a", 0, 0, 0], ["Ti", "4d", 0, 0.1959, 0.4046], ["Ni", "2a", 0, 0, 0.6021], ["Ir", "4e", 0.5, 0.1733, 0.1077], ["Al", "2b", 0.5, 0, 0.3452], ["Al", "4e", 0.5, 0.1317, 0.7308]], "relaxed_in": "r²SCAN", "before_relaxation": {"source": "a calculated one from the Open Quantum Materials Database", "space_group": "Amm2", "cell": {"a": 3.087, "b": 12.562, "c": 7.163}, "sites": [["Sc", "2a", 0, 0, 0], ["Ti", "4d", 0, 0.1953, 0.4069], ["Ni", "2a", 0, 0, 0.6045], ["Ir", "4e", 0.5, 0.1729, 0.1097], ["Al", "2b", 0.5, 0, 0.3456], ["Al", "4e", 0.5, 0.1328, 0.7337]]}}, "notes_on_the_results": {"notes": ["The formation energy is relative to hcp Sc (ferromagnetic in r²SCAN, unlike the real metal; the moments lower that metal by about 40 meV per Sc atom), ω-Ti (lower in r²SCAN than its usual form), ferromagnetic fcc Ni, fcc Ir and fcc Al.", "No lower state came from starting with parallel or opposed spins."]}, "run_times": {"relaxation_and_ground_state": ["The learned potential PET-OMat, first guess at the structure, which DFT may not use (9 atoms): 8 s on 4 vCPUs (AMD EPYC).", "r²SCAN single point, 7 runs (9 atoms): from 13 s (240 k-points, light settings) to 29 s (660 k-points) on 4 vCPUs (AMD EPYC), summing to 2.4 min.", "r²SCAN single point, 5 runs (spin-polarised, light settings): from 11 s (9 atoms, 240 k-points) to 18 s (18 atoms, 128 k-points) on 16 vCPUs (AMD EPYC), summing to 77 s.", "r²SCAN relaxation (9 atoms, 288 k-points, 5 steps): 14 s on 16 vCPUs (AMD EPYC).", "r²SCAN single point with band energies (9 atoms, 336 k-points, bands at 258 k-points): 13 s on 16 vCPUs (AMD EPYC).", "r²SCAN single point with density of states (9 atoms, 150 k-points, 1,200-point k-mesh for the density of states): 11 s on 16 vCPUs (AMD EPYC).", "r²SCAN+SOC single point with density of states (9 atoms, 150 k-points, 1,200-point k-mesh for the density of states): 28 s on 16 vCPUs (AMD EPYC).", "Together these used 48 vCPU-minutes."]}}